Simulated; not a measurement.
{"formula": "AgCrF6", "space_group": "P-1", "property": "orbital make-up of the electronic states", "method": {"name": "r²SCAN+U+rVV10 (U = 1 eV on Cr), with Löwdin's projections of the states", "program": "our DFT code", "known_error": "In our tests on eleven compounds of Cr to Ni, VASP's U, which acts on other orbitals than our DFT code's, gave the d states 1 to 9 points more of the valence edge, in one made the lowest empty state another band's, and moved the d states' centre up by up to 0.4 eV and the anion's p down by up to 0.6 in the five where those were compared, while another choice of orbitals often changes a share by 10 to 60% of itself."}, "notes": ["Our DFT code projects the states on free atoms' orbitals, made orthogonal by Löwdin's method, and our own script averages over energy, so counts and shares are approximate.", "A shell's centre is the mean energy of the middle 80% of its filled states, over all its element's atoms, and its marks are the means around their 10% and 90% points. Its count includes its share of the bonds, so a formally empty shell has one too.", "What a shell has below the lowest energy that is counted, as in the 2s bands of N, O and F, is left out, so its count can be short.", "Energies are from the valence-band top, and states are counted down to −12 eV. A shell may have gaps between its marks, so its centre is a mean and needn't be a level. Weight in a distant band can pull a mark far out, and the centre too.", "The U lowers the filled states of the shell that it acts on and raises the empty ones, so these figures depend on its size.", "The shares of the highest filled and the lowest empty state are means over any states that are degenerate with them. Those within 0.3 eV can differ, since a flatter band nearby can outweigh that state.", "The rest of the states lies in shells that aren't named, such as most elements' outer s, or in no orbital, as between the atoms. Most metals' empty p shells aren't projected on, so their neighbours' counts and shares take in part of that weight.", "The remaining notes are on the crystal's structure and ground state.", "r²SCAN+U+rVV10 can choose the wrong magnetic order, or give one to a crystal that really has none.", "With a U, an order of the d orbitals can distort a crystal far more than it really does."], "caution": "The crystal's structure or ground state is in some doubt; see the notes after the results.", "values": {"filled_shells": {"Ag 4d": {"electrons_per_atom": 9.3, "centre_eV": -2.29, "lower_mark_eV": -5.1, "upper_mark_eV": -0.7}, "Cr 3d": {"electrons_per_atom": 3.7, "centre_eV": -3.51, "lower_mark_eV": -5.7, "upper_mark_eV": -0.3}, "F 2p": {"electrons_per_atom": 5.5, "centre_eV": -3.5, "lower_mark_eV": -5.4, "upper_mark_eV": -1.6}}, "shares_within_0.3_eV_of_the_valence_band_top_percent": {"F 2p": 39, "Cr 3d": 36, "Ag 4d": 21, "the rest": 4}, "shares_within_0.3_eV_of_the_conduction_band_bottom_percent": {"Ag 4d": 42, "F 2p": 32, "Cr 3d": 22, "the rest": 4}, "shares_of_the_highest_filled_state_percent": {"F 2p": 39, "Cr 3d": 35, "Ag 4d": 21, "the rest": 5}, "shares_of_the_lowest_empty_state_percent": {"Ag 4d": 40, "F 2p": 30, "Cr 3d": 26, "the rest": 4}, "other_spins_edge_below_the_valence_band_top_eV": 0.41, "other_spins_edge_above_the_conduction_band_bottom_eV": 1.8, "top_and_bottom_have_opposite_spins": false}, "structure": {"cell": {"a": 4.845, "b": 4.95, "c": 5.362, "alpha": 113.64, "beta": 91.51, "gamma": 118.93}, "sites": [["Ag", "1a", 0, 0, 0], ["Cr", "1f", 0.5, 0, 0.5], ["F", "2i", 0.1284, 0.5903, 0.2852], ["F", "2i", 0.2753, 0.1542, 0.7207], ["F", "2i", 0.4389, 0.1729, 0.2652]], "relaxed_in": "r²SCAN+U+rVV10 (U = 1 eV on Cr)", "starting_structure": "a calculated one from the Alexandria database"}, "ground_state": {"method": "r²SCAN+U+rVV10", "program": "our DFT code", "energy_above_hull_meV_per_atom": 0, "magnetic_order": "ferrimagnetic"}, "notes_on_the_results": {"notes": ["The remaining notes are on the crystal's structure and ground state.", "The crystal's relaxation began in space group C2/m with 8 atoms in the primitive cell, and didn't keep that symmetry.", "The electrons with a U may settle in several states, and this is the lowest that a search found in this cell.", "The crystal has moments on Ag, which has no U, and in our tests on such compounds the gap in r²SCAN+U+rVV10 was typically a third of HSE06's."]}, "run_times": {"this_property": ["Our DFT code, r²SCAN+U+rVV10 single point with density of states (8 atoms, 336 k-points, 2,520-point k-mesh for the density of states, spin-polarised): 59 s on 16 vCPUs (AMD EPYC)."]}}